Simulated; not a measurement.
{"formula": "FrNdCdSe3", "space_group": "Cmcm", "property": "band gap", "method": {"name": "HSE06, without phonons or spin–orbit coupling, but for the values that name the coupling", "program": "our DFT code", "known_error": "In our tests on six semiconductors with 4f electrons in the core, HSE06's gap was narrower than the measured one, mostly an edge of absorption, by 0.35 eV on average and by up to 0.6."}, "notes": ["Real 4f levels can lie within the gap, and absorb light below it.", "The remaining notes are on the crystal's structure and ground state.", "Nearly all the compounds of Fr from which the hull is built are copies of like elements' compounds, so a missing competing phase is likelier than usual.", "Nd is calculated as trivalent, with its 4f electrons held in the core, so their moment and levels are left out. Its PAW file is pslibrary's, regenerated with an added f projector that was set by agreement with VASP.", "The ground state's values with spin–orbit coupling are our DFT code's without it, plus the changes that VASP finds in r²SCAN, since our DFT code can't add it with our PAW files that hold 4f electrons in the core."], "caution": "The crystal's structure or ground state is in some doubt; see the notes after the results.", "structure": {"cell": {"a": 4.355, "b": 16.097, "c": 11.362}, "sites": [["Fr", "4c", 0, 0.2581, 0.25], ["Nd", "4a", 0, 0, 0], ["Cd", "4c", 0, 0.5417, 0.25], ["Se", "4c", 0, 0.9419, 0.25], ["Se", "8f", 0, 0.3783, 0.5504]], "relaxed_in": "r²SCAN+rVV10", "starting_structure": "a guess, made by putting other elements into another crystal's structure, with its cell estimated from like compounds, by learned potentials and a fit to DFT's volumes"}, "values": {"band_gap_eV": 2.87, "gap_type": "direct", "valence_top_at": "Γ", "conduction_bottom_at": "Γ", "least_direct_gap_eV": 2.87, "band_gap_with_spin_orbit_eV": 2.74, "least_direct_gap_with_spin_orbit_eV": 2.74}, "ground_state": {"method": "r²SCAN+rVV10", "program": "our DFT code", "energy_above_hull_meV_per_atom": 0, "band_gap_eV": 2.41, "band_gap_with_spin_orbit_eV": 2.27, "magnetic_order_without_4f_moments": "none"}, "notes_on_the_results": {"notes": ["The gap with spin–orbit coupling is HSE06's, less the 0.13 eV that the coupling takes from the gap in VASP's r²SCAN on this structure. That is only an estimate, and may be too wide, since VASP's band edges weren't searched for. The least direct gap with it is estimated in the same way. The coupling can't be added in our DFT code, since our PAW files with 4f electrons in the core are only scalar-relativistic.", "The remaining notes are on the crystal's structure and ground state.", "The ground state's band edges weren't searched for again with spin–orbit coupling, so its gap with that may be too wide."]}, "run_times": {"this_property": ["Our DFT code, HSE06 single point with band energies (12 atoms, 24 k-points, bands at 3 k-points): 2.3 min on 32 vCPUs (AMD EPYC)."]}}